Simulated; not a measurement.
{"formula": "Sr2NiRuZn6", "space_group": "R-3m", "property": "Mössbauer parameters", "of": {"nucleus": "99Ru"}, "method": {"name": "r²SCAN", "program": "dft", "known_error": "In our tests its isomer shifts missed 11 measured ones by 0.06 mm/s on average, of a range of 1.9."}, "notes": ["The parameters are for atoms at rest. Velocities are for the γ ray of 89.4 keV. The coupling is eQVzz, for the excited level's tabulated quadrupole moment Q of +231 mb (Stone, IAEA, INDC(NDS)-0833, 2021).", "The isomer shift is against Ru metal, from the density at the nucleus by a straight line that is fitted to the measured shifts of 11 sites. Four of those are complex ions, which we calculated in salts of our own choice. We haven't compared this nucleus's calculated couplings with measured ones."], "values": {"sites": {"Ru": {"isomer_shift_mm_per_s": -0.24, "quadrupole_coupling_mm_per_s": 0.17, "Vzz_1e21_V_per_m2": 2.25, "asymmetry": 0, "Vzz_axis": "along c"}}}, "structure": {"cell": {"a": 6.397, "c": 17.089}, "sites": [["Sr", "6c", 0, 0, 0.2097], ["Ni", "3a", 0, 0, 0], ["Ru", "3b", 0, 0, 0.5], ["Zn", "18h", 0.1442, 0.8558, 0.6088]], "relaxed_in": "r²SCAN", "starting_structure": "a calculated one from the Alexandria database"}, "ground_state": {"method": "r²SCAN", "program": "dft", "energy_above_hull_meV_per_atom": 4, "magnetic_order": "none"}, "notes_on_the_results": {"notes": ["By Löwdin's projections, Ru's d orbitals hold 8.01 electrons, and dxy + dx²−y² − (dxz + dyz)/2 − dz² is +0.14, with z along the axis of Vzz. These counts move charge from anions to cations, so they compare only between sites with like neighbours, and to about 0.03 electron. A positive imbalance makes Vzz more positive, but uneven p orbitals, which aren't counted, often outweigh it."]}, "run_times": {"this_property": ["r²SCAN single point with electric field gradients, 2 runs (10 atoms): 15 s (1,024 k-points) and 17 s (13×13×13 k-mesh) on 16 vCPUs (AMD EPYC).", "r²SCAN single point (10 atoms, 448 k-points): 29 s on 4 vCPUs (AMD EPYC).", "Together these used 10 vCPU-minutes."]}}